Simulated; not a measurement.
{"formula": "Sc2HfZnN", "space_group": "P4/mmm", "property": "Bader charges", "method": {"name": "r²SCAN, with Bader's analysis of the density", "program": "our DFT code", "known_error": "In our tests on over 100 crystals, our DFT code's and VASP's mean charges of an element differed by 0.01 e in the median, and by about 0.3 e at most, in perchlorates, where our DFT code's match a calculation with all the electrons."}, "notes": ["A Bader charge is not an oxidation state: in a salt it's usually smaller, and in an alloy it also counts how the atoms share the space.", "Our own script averages the atoms' charges, and gives any maximum of the density on a bond between two like atoms of a non-metal or metalloid to those atoms.", "Electrons between the atoms, as in an electride, count as an atom's unless the density has a maximum there.", "The values leave out spin–orbit coupling."], "structure": {"cell": {"a": 4.359, "c": 4.387}, "sites": [["Sc", "2e", 0, 0.5, 0.5], ["Hf", "1a", 0, 0, 0], ["Zn", "1c", 0.5, 0.5, 0], ["N", "1b", 0, 0, 0.5]], "relaxed_in": "r²SCAN", "starting_structure": "a calculated one from the Alexandria database"}, "values": {"mean_charges_e": {"Sc": 1.46, "Hf": 1.17, "Zn": -2.0, "N": -2.1}, "mean_basin_volumes_Å3": {"Sc": 11.6, "Hf": 17.9, "Zn": 29.1, "N": 13.2}}, "ground_state": {"method": "r²SCAN", "program": "our DFT code", "energy_above_hull_meV_per_atom": 49, "magnetic_order": "none"}, "run_times": {"this_property": ["Our DFT code, r²SCAN single point with Bader charges (5 atoms, 1,008 k-points): 16 s on 4 vCPUs (AMD EPYC)."]}}